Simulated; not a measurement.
{"formula": "MgAlCrS4", "space_group": "Imma", "property": "magnetic ordering temperature, exchange couplings and magnons", "method": {"name": "r²SCAN fit to collinear orders' energies, with a classical Monte Carlo", "program": "The DFT code and UppASD 6.0.2", "known_error": "On insulators in our tests, it came within a quarter of the measured ordering temperature for 8 of 17, and was mostly too high."}, "notes": ["The couplings are from the energies of collinear orders, with the relaxed crystal held. 14 runs were made, in cells of up to 28 atoms. The k-meshes have 24 to 48 points.", "The magnons are from linear spin-wave theory without anisotropy.", "The Curie–Weiss temperature is much rougher than an ordering temperature, and can have the wrong sign where couplings compete.", "A coupling's neighbours are the number of such pairs that an atom of its first site has, on average.", "With the same couplings, quantum spins S would have mean-field and Curie–Weiss temperatures (S + 1)/S times as large as these classical ones.", "For Cr, Mn, Fe and Ni, r²SCAN's couplings are about 1.2 to 2.2 times too strong (judging by Alaei et al., arXiv:2504.15764). Classical spins order too low, which partly hides that in the temperature.", "The remaining notes are on the crystal's structure and ground state.", "r²SCAN can choose the wrong magnetic order, or give one to a crystal that really has none."], "caution": "The crystal's structure or ground state is in some doubt; see the notes after the results.", "values": {"neel_temperature_K": 54, "mean_field_temperature_K": 111, "curie_weiss_temperature_K": 59, "model_keeps_the_order": true, "magnon_bandwidth_meV": 39, "fastest_magnon_speed_km_per_s": 4.1, "slowest_magnon_speed_km_per_s": 1.8, "mean_spins_with_what_they_induce_μB": {"Cr": 3.0}, "chief_couplings": [{"pair": "Cr–Cr", "distance_Å": 3.61, "neighbours": 2, "spins": "parallel", "J_meV": 12.8}, {"pair": "Cr–Cr", "distance_Å": 6.23, "neighbours": 4, "spins": "opposed", "J_meV": -0.6}, {"pair": "Cr–Cr", "distance_Å": 7.17, "neighbours": 2, "spins": "parallel", "J_meV": -0.41}, {"pair": "Cr–Cr", "distance_Å": 7.2, "neighbours": 4, "spins": "opposed", "J_meV": -0.8}, {"pair": "Cr–Cr", "distance_Å": 7.2, "neighbours": 4, "spins": "opposed", "J_meV": -0.3}, {"pair": "Cr–Cr", "distance_Å": 7.22, "neighbours": 2, "spins": "parallel", "J_meV": -1.4}]}, "structure": {"cell": {"a": 7.168, "b": 7.218, "c": 10.189}, "sites": [["Mg", "4e", 0, 0.25, 0.6266], ["Al", "4c", 0.25, 0.25, 0.25], ["Cr", "4a", 0, 0, 0], ["S", "8h", 0, 0.0246, 0.2379], ["S", "8i", 0.2263, 0.25, 0.013]], "relaxed_in": "r²SCAN", "starting_structure": "a calculated one from the Materials Project"}, "ground_state": {"method": "r²SCAN", "program": "dft", "energy_above_hull_meV_per_atom": 5, "magnetic_order": "antiferromagnetic"}, "notes_on_the_results": {"notes": ["They are fitted to E = −Σ J e·e over pairs of unit vectors, so a positive J favours parallel spins. There are 6 couplings, out to 7.2 Å, which take in those of longer bonds. The fit misses the energies by 0.22 meV per spin, where those energies span 30 meV per spin.", "All of one atom's couplings add up to: Cr +28.7 meV. In such a sum each counts as positive where it favours this order. In the model, parallel spins lie 6.8 meV per spin above this order, with the structure held.", "In the model this order is stable against every small turn, so no spiral, canting or other order lies lower.", "The remaining notes are on the crystal's structure and ground state.", "Without a U, the gap in r²SCAN of a compound with moments on an open d shell can be several times too narrow."]}, "run_times": {"this_property": ["r²SCAN single point, 5 runs (spin-polarised): from 17 s (14 atoms, 48 k-points) to 33 s (28 atoms, 24 k-points) on 4 vCPUs (AMD EPYC), summing to 2.0 min.", "r²SCAN single point, 9 runs (28 atoms, 24 k-points, spin-polarised): 8 to 14 s each on 16 vCPUs (AMD EPYC), summing to 1.7 min.", "UppASD, classical Heisenberg Monte Carlo temperature scan with the model's ground state and spin waves (4 spins and 36 couplings per cell, supercells of some thousands of spins): 14 s on 16 vCPUs (Intel Xeon).", "Together these used 39 vCPU-minutes."]}}